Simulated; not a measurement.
{"formula": "Ag2SiF8", "space_group": "C2/m", "property": "dielectric response", "method": {"name": "r²SCAN finite displacements for the vibrations and the Born charges, by forces and Berry phases, and HSE06 perturbation theory for the electronic permittivity, at 0 K, in its magnetic order", "program": "dft", "known_error": "In our tests of this method on magnetic insulators in which HSE06 gave a value, most of them with a U, the electronic permittivity was typically 5% from the measured one (12 crystals, whose mean errors reached 10%), and the static one typically 7% (15, many measured at room temperature, whose mean errors reached 21%), but no tested crystal had a moment on a 4d or 5d metal."}, "notes": ["Perturbation theory here doesn't take r²SCAN with spin, so the electronic permittivity is HSE06's, on the same structure.", "The indices and the reflectance, at normal incidence, hold well below the gap and above the vibrations, and the polarisability is by Clausius and Mossotti's relation. A single permittivity is a mean over directions, and the single index and the reflectance follow from the mean electronic permittivity. The principal indices are listed lowest first, and the birefringence is their spread.", "Tensors have x along a and y in the plane of a and b, and a Born tensor is that of the atom at its site's listed position, with a row for each direction of the field. An element's sites are numbered in the structure's order.", "The listed frequencies are harmonic, at Γ and transverse, with each degenerate set given once. Stability away from Γ wasn't calculated.", "The remaining notes are on the crystal's structure and ground state.", "r²SCAN can choose the wrong magnetic order, or give one to a crystal that really has none."], "caution": "Some of these results are doubtful; see the notes after them.", "values": {"static_permittivity": 6.54, "electronic_permittivity": 2.71, "ionic_permittivity": 3.83, "refractive_index": 1.65, "principal_refractive_indices": [1.512, 1.626, 1.789], "birefringence": 0.277, "reflectance_below_the_gap": 0.06, "electronic_polarisability_Å3_per_formula_unit": 12.1, "static_permittivity_tensor": [[6.9, 0, -1.53], [0, 5.47, 0], [-1.53, 0, 7.26]], "electronic_permittivity_tensor": [[3.15, 0, -0.16], [0, 2.29, 0], [-0.16, 0, 2.69]], "born_charges_e": [{"site": "Ag", "mean": 2.25, "tensor": [[2.64, 0, -0.15], [0, 1.97, 0], [0.09, 0, 2.14]]}, {"site": "Si", "mean": 4.13, "tensor": [[4.6, 0, -1.82], [0, 4.02, 0], [0.01, 0, 3.78]]}, {"site": "F1", "mean": -1.15, "tensor": [[-2.08, 0, 0.76], [0, -0.54, 0], [0.5, 0, -0.84]]}, {"site": "F2", "mean": -0.94, "tensor": [[-0.87, 0, 0.1], [0, -0.48, 0], [-0.25, 0, -1.47]]}, {"site": "F3", "mean": -1.11, "tensor": [[-0.99, -0.08, 0.1], [-0.36, -1.48, -0.33], [-0.17, -0.26, -0.86]]}], "infrared_active_frequencies_cm-1": [57, 159, 170, 171, 234, 261, 281, 350, 409, 445, 485, 498, 624, 719, 726], "permittivity_that_each_adds": [0.75, 0.0, 0.54, 0.78, 0.02, 0.59, 0.03, 0.03, 0.26, 0.02, 0.02, 0.08, 0.37, 0.13, 0.21], "other_optical_frequencies_cm-1": [61, 88, 93, 122, 163, 178, 216, 308, 355, 390, 414, 452, 470, 489, 672], "highest_polar_longitudinal_frequency_cm-1": 828}, "structure": {"cell": {"a": 8.757, "b": 6.974, "c": 4.58, "beta": 92.4}, "sites": [["Ag", "4i", 0.3584, 0, 0.7468], ["Si", "2a", 0, 0, 0], ["F", "4i", 0.1208, 0, 0.7121], ["F", "4i", 0.4088, 0, 0.2575], ["F", "8j", 0.1095, 0.1689, 0.1657]], "relaxed_in": "r²SCAN", "starting_structure": "a calculated one from the Alexandria database"}, "ground_state": {"method": "r²SCAN", "program": "dft", "energy_above_hull_meV_per_atom": 42, "magnetic_order": "antiferromagnetic"}, "notes_on_the_results": {"notes": ["Of the 3.83 that the ions add to the mean permittivity, 0.78 comes from the vibration at 171 cm⁻¹ (kinetic energy 55% F and 42% Ag), 0.75 from that at 57 cm⁻¹ (59% F, 29% Ag and 12% Si) and 0.59 from that at 261 cm⁻¹ (85% F and 15% Ag). The polar vibrations' mean frequency, weighted by what each adds and taken over inverse squares, is 116 cm⁻¹.", "The lowest optical vibration's kinetic energy is 59% F, 29% Ag and 12% Si, and the highest one's 60% Si and 40% F.", "Where the gap without exact exchange is narrow or closed, as it is here, HSE06's electronic permittivity can be far off.", "The structure's symmetry forbids piezoelectricity.", "For comparison, the crystal was relaxed again and calculated wholly in PBEsol, with a U of 5 eV on Ag. Its volume there is 1.9% larger. Its gap on the k-mesh is then 1.27 eV. That gives a mean electronic permittivity of 3.49 and a static one of 7.25, with the lowest vibration at 57 cm⁻¹. That relaxation, and any run in PBEsol with phonons or Berry phases, count in this record's times, but not in its values.", "The remaining notes are on the crystal's structure and ground state.", "Without a U, the gap in r²SCAN of a compound with moments on an open d shell can be several times too narrow."]}, "run_times": {"this_property": ["r²SCAN finite-difference Γ-point phonons with their ground state (22 atoms, 100 k-points, spin-polarised): 9.2 min on 16 vCPUs (Intel Xeon).", "r²SCAN single point with Berry-phase polarisation, 21 runs (22 atoms, 6×6×6 k-mesh, spin-polarised): 17 s to 1.9 min each on 16 vCPUs, summing to 25 min.", "HSE06 single point (22 atoms, 32 k-points, spin-polarised): 29 s on 16 vCPUs (Intel Xeon).", "HSE06 DFPT permittivity and Born charges with their ground state (22 atoms, 32 k-points, further k-points of its own for the field's response, spin-polarised): 7.2 min on 32 vCPUs (Intel Xeon).", "PBEsol+U single point, 4 runs (22 atoms, spin-polarised): from 9 s (24 k-points, light settings) to 20 s (32 k-points) on 4 vCPUs (Intel Xeon), summing to 52 s.", "PBEsol+U single point (22 atoms, 144 k-points, spin-polarised): 17 s on 16 vCPUs (Intel Xeon).", "PBEsol+U search for the lowest filling of the orbitals, 2 runs (22 atoms, 16 k-points, spin-polarised, light settings): 9 to 21 s each on 4 vCPUs (Intel Xeon).", "PBEsol+U relaxation (22 atoms, 32 k-points, spin-polarised, 8 steps): 15 s on 16 vCPUs (Intel Xeon).", "PBEsol+U single point with band energies, 3 runs (22 atoms, 144 k-points, spin-polarised): from 17 s (bands at 75 k-points) to 33 s (bands at 48 k-points) on 16 vCPUs (Intel Xeon), summing to 69 s.", "PBEsol+U DFPT Γ-point phonons, permittivity and Born charges with their ground state (22 atoms, 100 k-points, further k-points of its own for the field's response, spin-polarised): 4.9 min on 16 vCPUs (Intel Xeon).", "Together these used 15 vCPU-hours."]}}